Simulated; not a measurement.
{"formula": "RbKNbCl6", "space_group": "P-31c", "property": "Bader charges", "method": {"name": "r²SCAN+rVV10, with Bader's analysis of the density", "program": "our DFT code", "known_error": "In our tests on over 100 crystals, our DFT code's and VASP's mean charges of an element differed by 0.01 e in the median, and by about 0.3 e at most, in perchlorates, where our DFT code's match a calculation with all the electrons."}, "notes": ["A Bader charge is not an oxidation state: in a salt it's usually smaller, and in an alloy it also counts how the atoms share the space.", "Our own script averages the atoms' charges, and gives any maximum of the density on a bond between two like atoms of a non-metal or metalloid to those atoms.", "The remaining notes are on the crystal's structure and ground state.", "Without a U, the gap in r²SCAN+rVV10 of a compound with moments on an open d shell can be several times too narrow.", "r²SCAN+rVV10 can choose the wrong magnetic order, or give one to a crystal that really has none."], "caution": "The crystal's structure or ground state is in some doubt; see the notes after the results.", "structure": {"cell": {"a": 7.506, "c": 11.854}, "sites": [["Rb", "2b", 0, 0, 0], ["K", "2c", "1/3", "2/3", 0.25], ["Nb", "2d", "2/3", "1/3", 0.25], ["Cl", "12i", 0.0674, 0.4064, 0.6312]], "relaxed_in": "r²SCAN+rVV10", "starting_structure": "a calculated one from the Alexandria database"}, "values": {"mean_charges_e": {"Rb": 0.88, "K": 0.87, "Nb": 2.22, "Cl": -0.66}, "mean_basin_volumes_Å3": {"Rb": 28.6, "K": 21.9, "Nb": 12.1, "Cl": 34.5}}, "ground_state": {"method": "r²SCAN+rVV10", "program": "our DFT code", "energy_above_hull_meV_per_atom": 74, "magnetic_order": "ferromagnetic", "kind_of_order_is_decided_in_this_method": false}, "notes_on_the_results": {"notes": ["The basins leave out 7% of the cell, where the density is under 0.001 electrons per bohr³.", "The remaining notes are on the crystal's structure and ground state.", "The magnetic order is undecided, since the lowest states are too close to rank with confidence. The spins lie 7.3 Å or more apart and hardly couple, so they would be paramagnetic at all but the lowest temperatures.", "A distortion to a lower symmetry strains the crystal by up to 0.3% and shifts atoms by up to 0.04 Å, which is averaged out in the structure that is given."]}, "run_times": {"this_property": ["Our DFT code, r²SCAN+rVV10 single point with Bader charges (18 atoms, 75 k-points, spin-polarised): 37 s on 16 vCPUs (Intel Xeon)."]}}